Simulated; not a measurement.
{"material": "Hf0.5Zr0.5O2 with Sc on 6.25% of the cation sites and compensating vacancies on 1.56% of the O sites, as a (001) film at -3% biaxial strain", "series": ["Hf0.5Zr0.5O2 with 2 X on cation sites and 1 anion vacancy, in a cell of 32 formula units, as a (001) film at -3% strain: the element X changes", "Hf0.5Zr0.5O2 with 2 Sc on cation sites and 1 anion vacancy, in a cell of 32 formula units, as a (001) film: the strain changes", "Fluorite oxides with 2 Sc on cation sites and 1 anion vacancy, in a cell of 32 formula units, as a (001) film at -3% strain: the host changes"], "method": "Plane-wave PAW DFT in our DFT code, with static nuclei, in a neutral periodic cell of 32 formula units, Hf15Zr15Sc2O63. Structures were searched with the learned potential PET-MAD, which also proposed the steps, and relaxed on r²SCAN+rVV10's forces at the k-point (¼, ¼, ¼). Values in r²SCAN, PBEsol and LDA are each relaxed again in that functional, on its own lattice, and HSE06's are single points on the r²SCAN+rVV10 structures. Energies, gaps and charges are taken on four k-points that include Γ, after a search for lower electronic states, which also tries spin in the main method, and in the others if the gap is narrow. A gap is between the last filled and the first empty level there, a defect's included. The smooth cutoff is centred at 570 eV, or 510 eV in HSE06. The film is a bulk cell with no surfaces, whose plane is held at this strain from the same composition's stress-free polar phase (positive is tensile). It can stretch and shear out of that plane. The polar phase's long axis is a, its polar and spacer layers alternate along b, and its polar axis is c. Space groups are those of the pure oxides. The starting state was tested for a plateau by relaxing its atoms further, towards 0.001 eV/Å, and then its cell if they moved, and any fall of over 0.5 meV per formula unit was kept. The reversed states and any minimum on a route weren't tested so. The cations are in one fixed quasi-random arrangement. VASP 6.6.1 repeated the r²SCAN+rVV10 points at (¼, ¼, ¼) and 600 eV. Coordinations are Hoppe's effective ones, with their weighted bond lengths. The dopants' and vacancies' sites aren't searched again in the reversed state, so it can differ in energy. Uniform reversal is a climbing elastic band on which the rows of anions along c are held in step, as is the ions' net shift along a and b. The atoms are otherwise free. A barrier is its top over the starting state. That top wasn't tested for a second unstable direction, so a lower way may lie beside it. The polarisation is half the charge that a reversal moves along c, by Berry phases. Those phases, and the images' and the reversed state's energies, are at (¼, ¼, ¼). The steepest slope is the field along c at which the band's own path would run downhill throughout. Nothing is relaxed in a field, so it only estimates the intrinsic coercive field. Real films switch by nuclei and moving walls, at lower fields. The free path holds no atoms, and its barrier depends on the cell's size. It was searched with PET-MAD, on which its way between the saddles rests. The other methods have only the saddle that is highest in the main one.", "known_errors": ["The checks against measurements give mean differences, for r²SCAN+rVV10 unless another method is named. Our marks were set beforehand. A value's is in brackets, and changes between compositions or stresses have to be within 50% of their size, with 80% going the right way.", "The polarisation by the tetragonal route, against spontaneous ones inferred from Y-doped HfO2 films: 12% off on 3 values (mark 20%). This met our marks.", "That polarisation, against √3 times the remanent one of (111) HfO2 films with Ce, Y or Zr: 2.1 times as large on 5 values (mark 20%); the changes are 46% off; 2 of 2 go the right way. This missed our marks. A remanent value counts only the part of a film that is polar and switches.", "The steepest slope of a uniform reversal's energy against its polarisation, on the route where it's least, against the coercive fields along c of (111) HfO2 films with Ce, Y or Zr: 7.7 times as large on 5 values (mark 50%). This missed our marks. Films switch by nuclei and moving walls.", "Barriers have no measured values. Other dopants weren't checked, nor the effects of vacancies or strain.", "VASP's r²SCAN+rVV10 differs by 4% on 22 barriers (of 74 meV per formula unit on average).", "In undoped crystals, on 24 barriers (of 106 meV per formula unit on average), the differences from the RPA are 5% for r²SCAN+rVV10, 7% for r²SCAN, 5% for PBEsol, 9% for LDA and 12% for HSE06.", "The free path is searched twice, the second time harder, and the lower sound one is kept. ", "Our DFT code warns that the Berry phases' mesh is coarse, but 2×2×4 k-points changed 15 polarisations by 0.3% at most.", "Another quasi-random arrangement of the dopants changed 48 uniform barriers by 11% on average, and 37 meV per formula unit at most."], "doubts": ["Some of these results are doubtful; see the notes after them."], "starting_state": {"r²SCAN+rVV10": {"a_b_c_A": [5.084, 4.889, 5.179], "angles_deg": [89.8, 89.8, 90.0], "volume_per_cation_site_A3": 32.18, "by_element": {"Sc": {"coordination": 6.2, "bond_A": 2.109, "bader_charge_e": 2.1}, "Hf": {"coordination": 6.7, "bond_A": 2.105, "bader_charge_e": 2.72}, "Zr": {"coordination": 6.7, "bond_A": 2.118, "bader_charge_e": 2.68}, "O": {"coordination": 3.4, "bond_A": 2.109, "bader_charge_e": -1.35}}, "mean_anion_shifts_from_fluorite_A": {"tetragonal_along_a": 0.324, "polar_along_c": 0.291, "antipolar_along_c": 0.291}, "mean_stress_in_the_plane_GPa": -15.3}, "gap_eV": {"r²SCAN+rVV10": 3.86, "HSE06": 5.01}}, "uniform_reversal": {"by the tetragonal structure": {"motion": "The threefold oxygens go back through their fluorite sites, and the same layers end polar.", "barrier_meV_per_formula_unit": {"r²SCAN+rVV10": 48.5, "r²SCAN": 49.4, "PBEsol": 44.3, "HSE06": 43.8, "r²SCAN+rVV10 in VASP": 48.3}, "polarisation_uC_per_cm2": {"r²SCAN+rVV10": 58.9, "r²SCAN": 57.7, "PBEsol": 59.2, "LDA": 59.8}, "steepest_slope_as_a_field_there_and_back_MV_per_cm": {"r²SCAN+rVV10": [11.8, 11.4], "r²SCAN": [11.9, 11.5], "PBEsol": [10.9, 10.6], "LDA": [10.3, 10.1]}, "reversed_state's_energy_meV_per_formula_unit": {"r²SCAN+rVV10": 7.2, "r²SCAN": 7.2, "PBEsol": 6.5, "LDA": 6.7}, "r²SCAN+rVV10": {"tetragonal_minimum": "yes", "anions'_mean_travel_against_the_cations_A": 0.582, "effective_charge_of_an_anion_over_that_travel_e": -2.07, "images": {"charge_switched_uC_per_cm2": [0.0, 7.3, 14.8, 22.4, 29.0, 43.0, 57.6, 71.8, 82.3, 89.6, 101.6, 110.3, 117.8], "energy_meV_per_formula_unit": [0.0, 7.8, 25.1, 39.3, 43.3, 29.3, 15.3, 28.1, 43.8, 48.4, 35.0, 15.6, 7.2], "largest_force_left_eV_per_A": 0.04}}, "top": {"r²SCAN+rVV10": {"a_b_c_A": [5.084, 4.889, 5.165], "angles_deg": [90.4, 90.4, 90.0], "volume_per_cation_site_A3": 32.09, "by_element": {"Sc": {"coordination": 6.3, "bond_A": 2.111, "bader_charge_e": 2.11}, "Hf": {"coordination": 6.6, "bond_A": 2.107, "bader_charge_e": 2.73}, "Zr": {"coordination": 6.6, "bond_A": 2.119, "bader_charge_e": 2.69}, "O": {"coordination": 3.4, "bond_A": 2.113, "bader_charge_e": -1.36}}, "mean_anion_shifts_from_fluorite_A": {"tetragonal_along_a": 0.257, "polar_along_c": -0.141, "antipolar_along_c": -0.11}, "mean_stress_in_the_plane_GPa": -15.8}, "gap_eV": {"r²SCAN+rVV10": 4.33, "HSE06": 5.47}}}, "with the layers changing roles": {"motion": "The spacer layers turn polar as the polar ones turn into spacers. Halfway is the Pbcn structure, or the tetragonal one where the antipolar shift vanishes.", "barrier_meV_per_formula_unit": {"r²SCAN+rVV10": 59.6, "r²SCAN": 59.6, "PBEsol": 54.4, "LDA": 49.9, "HSE06": 54.0, "r²SCAN+rVV10 in VASP": 60.2}, "polarisation_uC_per_cm2": {"r²SCAN+rVV10": 58.6, "r²SCAN": 57.4, "PBEsol": 58.8, "LDA": 59.5}, "steepest_slope_as_a_field_there_and_back_MV_per_cm": {"r²SCAN+rVV10": [11.8, 11.8], "r²SCAN": [11.7, 11.5], "PBEsol": [11.3, 10.6], "LDA": [12.2, 9.8]}, "reversed_state's_energy_meV_per_formula_unit": {"r²SCAN+rVV10": 21.1, "r²SCAN": 20.8, "PBEsol": 20.8, "LDA": 21.9}, "antipolar_shift_near_halfway_A": {"r²SCAN+rVV10": 0.0, "r²SCAN": 0.0, "PBEsol": 0.0, "LDA": 0.0}, "r²SCAN+rVV10": {"anions'_mean_travel_against_the_cations_A": 0.577, "effective_charge_of_an_anion_over_that_travel_e": -2.07, "images": {"charge_switched_uC_per_cm2": [0.0, 8.4, 16.9, 25.2, 35.7, 47.1, 61.1, 73.2, 83.2, 91.7, 100.5, 108.4, 117.1], "energy_meV_per_formula_unit": [0.0, 10.0, 29.9, 42.8, 40.4, 25.4, 17.7, 34.4, 52.9, 59.6, 50.9, 32.7, 21.1], "largest_force_left_eV_per_A": 0.05}}, "top": {"r²SCAN+rVV10": {"a_b_c_A": [5.084, 4.889, 5.168], "angles_deg": [90.4, 90.3, 90.0], "volume_per_cation_site_A3": 32.11, "by_element": {"Sc": {"coordination": 6.2, "bond_A": 2.108, "bader_charge_e": 2.11}, "Hf": {"coordination": 6.5, "bond_A": 2.103, "bader_charge_e": 2.72}, "Zr": {"coordination": 6.6, "bond_A": 2.119, "bader_charge_e": 2.69}, "O": {"coordination": 3.4, "bond_A": 2.111, "bader_charge_e": -1.36}}, "mean_anion_shifts_from_fluorite_A": {"tetragonal_along_a": 0.262, "polar_along_c": -0.15, "antipolar_along_c": 0.125}, "mean_stress_in_the_plane_GPa": -16.2}, "gap_eV": {"r²SCAN+rVV10": 4.23, "HSE06": 5.36}}}, "across the cation planes": {"motion": "The threefold oxygens go on through a plane of cations, by the Pbcm structure. That moves charge the opposite way to the other two routes.", "barrier_meV_per_formula_unit": {"r²SCAN+rVV10": 108.0, "r²SCAN": 116.3, "PBEsol": 105.5, "LDA": 104.4, "HSE06": 126.2, "r²SCAN+rVV10 in VASP": 110.6}, "polarisation_uC_per_cm2": {"r²SCAN+rVV10": 65.4, "r²SCAN": 65.9, "PBEsol": 65.5, "LDA": 66.9}, "steepest_slope_as_a_field_there_and_back_MV_per_cm": {"r²SCAN+rVV10": [19.3, 18.1], "r²SCAN": [19.4, 18.8], "PBEsol": [19.3, 18.7], "LDA": [20.1, 19.8]}, "reversed_state's_energy_meV_per_formula_unit": {"r²SCAN+rVV10": 2.5, "r²SCAN": 2.4, "PBEsol": 2.2, "LDA": 2.3}, "r²SCAN+rVV10": {"anions'_mean_travel_against_the_cations_A": 0.689, "effective_charge_of_an_anion_over_that_travel_e": -1.93, "images": {"charge_switched_uC_per_cm2": [0.0, 5.8, 12.8, 20.3, 28.7, 37.4, 48.1, 53.6, 63.9, 66.5, 73.1, 85.8, 90.5, 97.3, 106.5, 115.4, 123.7, 130.7], "energy_meV_per_formula_unit": [0.0, 8.7, 32.3, 61.1, 85.0, 100.6, 107.8, 106.1, 102.8, 95.0, 88.1, 105.2, 102.9, 92.2, 64.6, 32.2, 9.6, 2.5], "largest_force_left_eV_per_A": 0.07}}, "top": {"r²SCAN+rVV10": {"a_b_c_A": [5.084, 4.889, 5.184], "angles_deg": [90.5, 89.7, 90.0], "volume_per_cation_site_A3": 32.21, "by_element": {"Sc": {"coordination": 5.4, "bond_A": 2.069, "bader_charge_e": 2.09}, "Hf": {"coordination": 6.3, "bond_A": 2.098, "bader_charge_e": 2.7}, "Zr": {"coordination": 6.5, "bond_A": 2.126, "bader_charge_e": 2.67}, "O": {"coordination": 3.2, "bond_A": 2.101, "bader_charge_e": -1.35}}, "mean_anion_shifts_from_fluorite_A": {"tetragonal_along_a": 0.357, "polar_along_c": 0.55, "antipolar_along_c": 0.559}, "mean_stress_in_the_plane_GPa": -9.3}, "gap_eV": {"r²SCAN+rVV10": 4.15, "HSE06": 5.28}}}}, "easiest_uniform_route": {"r²SCAN+rVV10": "by the tetragonal structure", "r²SCAN": "by the tetragonal structure", "PBEsol": "by the tetragonal structure", "HSE06": "by the tetragonal structure", "r²SCAN+rVV10 in VASP": "by the tetragonal structure"}, "lowest_free_path_found": {"search": "PET-MAD relaxed 14 paths, towards 3 reversed states. The one that was kept, by its r²SCAN+rVV10 top, began as the route across the cation planes, taken by single rows of oxygen. It has 4 high summits in PET-MAD, of which r²SCAN+rVV10 refined 1.", "barrier_meV_per_formula_unit": {"r²SCAN+rVV10": 26.2, "r²SCAN": 25.9, "PBEsol": 24.4, "LDA": 26.2, "HSE06": 27.5, "r²SCAN+rVV10 in VASP": 26.9}, "PET-MAD": {"deepest_well_on_the_way_under_both_polar_states_meV_per_formula_unit": 44}, "r²SCAN+rVV10": {"barrier_eV_per_cell": 0.84, "barrier_over_the_lowest_uniform_one": 0.54, "rows_of_oxygen_at_the_top": {"under a fifth of the way": 0, "on their way": 1, "over four fifths of the way": 7}}, "top": {"r²SCAN+rVV10": {"a_b_c_A": [5.084, 4.889, 5.191], "angles_deg": [91.5, 90.1, 90.0], "volume_per_cation_site_A3": 32.24, "by_element": {"Sc": {"coordination": 6.3, "bond_A": 2.11, "bader_charge_e": 2.1}, "Hf": {"coordination": 6.6, "bond_A": 2.101, "bader_charge_e": 2.71}, "Zr": {"coordination": 6.7, "bond_A": 2.118, "bader_charge_e": 2.68}, "O": {"coordination": 3.4, "bond_A": 2.107, "bader_charge_e": -1.35}}, "mean_anion_shifts_from_fluorite_A": {"tetragonal_along_a": 0.287, "polar_along_c": 0.923, "antipolar_along_c": 0.919}, "mean_stress_in_the_plane_GPa": -14.8}, "gap_eV": {"r²SCAN+rVV10": 3.77, "HSE06": 4.94}}}, "changes": {"from": "Hf0.5Zr0.5O2 with Sc on 6.25% of the cation sites and compensating vacancies on 1.56% of the O sites, as a (001) film at 0% biaxial strain", "the barrier to uniform reversal by the tetragonal structure, in meV per formula unit": {"r²SCAN+rVV10": -0.4, "r²SCAN": -1.1, "PBEsol": -3.0, "LDA": -6.0, "HSE06": -3.5, "r²SCAN+rVV10 in VASP": -1.9, "methods_agree_on_the_sign": "too close to tell"}, "the barrier to uniform reversal with the layers changing roles, in meV per formula unit": {"r²SCAN+rVV10": 5.5, "LDA": -0.6, "HSE06": 3.2, "r²SCAN+rVV10 in VASP": 4.1, "methods_agree_on_the_sign": "too close to tell among these, but there is no value in r²SCAN and PBEsol", "note": "The other case's record lists a doubt on this."}, "the barrier to uniform reversal across the cation planes, in meV per formula unit": {"r²SCAN+rVV10": -43.7, "r²SCAN": -46.1, "PBEsol": -47.0, "LDA": -45.8, "HSE06": -53.4, "r²SCAN+rVV10 in VASP": -43.1, "methods_agree_on_the_sign": "yes"}, "the barrier on the lowest free path found, in meV per formula unit": {"r²SCAN+rVV10": -6.7, "r²SCAN": -6.6, "PBEsol": -5.5, "LDA": -6.4, "HSE06": -6.8, "r²SCAN+rVV10 in VASP": -6.2, "methods_agree_on_the_sign": "yes", "note": "The other case's record lists a doubt on this."}, "the polarisation that reverses by the tetragonal structure, in μC/cm²": {"r²SCAN+rVV10": 8.8, "r²SCAN": 9.3, "PBEsol": 8.5, "LDA": 7.2, "methods_agree_on_the_sign": "yes"}, "the polarisation that reverses across the cation planes, in μC/cm²": {"r²SCAN+rVV10": -1.5, "r²SCAN": -2.0, "PBEsol": -1.1, "LDA": 0.3, "methods_agree_on_the_sign": "too close to tell"}}, "r²SCAN+rVV10_structure_at_the_top_by_the_tetragonal_structure": {"cell_A": [[10.167, 0.0, 0.0], [0.0, 9.777, 0.0], [-0.065, -0.075, 10.329]], "fractional_positions": {"Sc": "0.9877 0.0076 0.0325; 0.2504 0.5132 0.2883", "Hf": "0.9906 0.0075 0.5289; 0.0052 0.2457 0.7797; 0.9925 0.5032 0.5258; 0.0124 0.7513 0.2743; 0.2364 0.2463 0.5294; 0.2375 0.7414 0.5297; 0.5117 0.2433 0.2842; 0.5038 0.2481 0.7794; 0.5088 0.5104 0.0150; 0.4899 0.5046 0.5225; 0.5061 0.7416 0.2746; 0.7607 0.0072 0.7800; 0.7378 0.2451 0.0318; 0.7389 0.2437 0.5327; 0.7447 0.7526 0.0290", "Zr": "0.0140 0.2499 0.2752; 0.9944 0.5070 0.0319; 0.0082 0.7483 0.7809; 0.2566 0.0054 0.2762; 0.2547 0.9977 0.7724; 0.2344 0.2336 0.0139; 0.2581 0.5051 0.7792; 0.2425 0.7435 0.0305; 0.4931 0.0048 0.0264; 0.4896 0.0057 0.5278; 0.5081 0.7513 0.7717; 0.7629 0.0063 0.2806; 0.7589 0.5053 0.2791; 0.7615 0.5083 0.7765; 0.7435 0.7468 0.5254", "O": "0.1379 0.1172 0.1485; 0.1087 0.1149 0.3984; 0.1376 0.1133 0.6482; 0.1077 0.1113 0.8992; 0.1190 0.3702 0.1310; 0.1593 0.3647 0.3876; 0.0828 0.3556 0.6277; 0.1576 0.3552 0.8713; 0.1403 0.6207 0.1535; 0.1066 0.6199 0.4025; 0.1405 0.6103 0.6502; 0.1113 0.6101 0.9010; 0.0927 0.8641 0.1291; 0.1672 0.8604 0.3796; 0.0890 0.8599 0.6284; 0.1678 0.8499 0.8743; 0.3860 0.1554 0.1449; 0.3593 0.1411 0.4011; 0.3879 0.1357 0.6511; 0.3577 0.1272 0.8943; 0.4108 0.3976 0.3627; 0.3391 0.3888 0.6307; 0.3981 0.3767 0.9059; 0.3904 0.6061 0.1498; 0.3608 0.6443 0.4040; 0.3900 0.6322 0.6508; 0.3657 0.6318 0.9006; 0.3428 0.8901 0.1283; 0.4193 0.8997 0.3675; 0.3418 0.8866 0.6251; 0.4122 0.8892 0.8771; 0.6376 0.1129 0.1523; 0.6126 0.1115 0.4045; 0.6376 0.1167 0.6560; 0.6063 0.1236 0.9024; 0.5768 0.3593 0.1305; 0.6631 0.3563 0.3803; 0.5834 0.3582 0.6290; 0.6530 0.3723 0.8861; 0.6459 0.6147 0.1441; 0.6070 0.6101 0.3946; 0.6404 0.6129 0.6433; 0.6146 0.6246 0.8933; 0.5847 0.8537 0.1244; 0.6641 0.8523 0.3709; 0.5909 0.8613 0.6270; 0.6611 0.8700 0.8840; 0.8863 0.1428 0.1512; 0.8613 0.1405 0.4029; 0.8883 0.1386 0.6492; 0.8541 0.1457 0.8977; 0.8427 0.3921 0.1264; 0.9132 0.3949 0.3734; 0.8355 0.3942 0.6251; 0.9117 0.3962 0.8769; 0.8922 0.6388 0.1509; 0.8594 0.6370 0.3995; 0.8922 0.6372 0.6497; 0.8617 0.6410 0.9022; 0.8401 0.8935 0.1304; 0.9147 0.8932 0.3791; 0.8373 0.8962 0.6255; 0.9140 0.8984 0.8737"}}, "notes_on_the_results": {"doubts": ["In PET-MAD the free path passes through a structure 44 meV per formula unit below both polar states. The barrier that is given counts from the start, and the climb out of that structure is larger."]}, "run_times": ["tighter r²SCAN+rVV10 relaxations of the phases in our DFT code, 7 runs (95 atoms): 63 to 318 s each on 8 vCPUs (AMD EPYC, Intel Xeon).", "one route's r²SCAN+rVV10 relaxations and elastic bands in our DFT code, with starts and steps from PET-MAD, 3 runs (95 atoms): 787 to 2,357 s each on 8 vCPUs (AMD EPYC, Intel Xeon).", "a search for paths with PET-MAD, and its r²SCAN+rVV10 saddles in our DFT code, 2 runs (95 atoms): 1,128 to 1,466 s each on 16 vCPUs (AMD EPYC).", "r²SCAN+rVV10 single points in our DFT code, with a search for lower electronic states and Bader charges (95 atoms): 3,181 s on 8 vCPUs (Intel Xeon).", "the phases, bands and saddle relaxed again in r²SCAN, in our DFT code, with steps from PET-MAD (95 atoms): 1,843 s on 8 vCPUs (AMD EPYC).", "tighter r²SCAN relaxations of the phases in our DFT code (95 atoms): 354 s on 8 vCPUs (Intel Xeon).", "r²SCAN single points in our DFT code, with a search for lower electronic states (95 atoms): 5,537 s on 8 vCPUs (Intel Xeon).", "the phases, bands and saddle relaxed again in PBEsol, in our DFT code, with steps from PET-MAD (95 atoms): 2,320 s on 8 vCPUs (Intel Xeon).", "tighter PBEsol relaxations of the phases in our DFT code (95 atoms): 437 s on 8 vCPUs (Intel Xeon).", "PBEsol single points in our DFT code, with a search for lower electronic states (95 atoms): 294 s on 8 vCPUs (Intel Xeon).", "the phases, bands and saddle relaxed again in LDA, in our DFT code, with steps from PET-MAD (95 atoms): 1,324 s on 8 vCPUs (AMD EPYC).", "tighter LDA relaxations of the phases in our DFT code (95 atoms): 772 s on 8 vCPUs (Intel Xeon).", "LDA single points in our DFT code, with a search for lower electronic states (95 atoms): 772 s on 8 vCPUs (Intel Xeon).", "HSE06 single points in our DFT code, with a search for lower electronic states (95 atoms): 4,689 s on 16 vCPUs (Intel Xeon).", "r²SCAN+rVV10 single points in our DFT code, with a search for lower electronic states and Berry phases (95 atoms): 1,334 s on 16 vCPUs (AMD EPYC).", "r²SCAN single points in our DFT code, with a search for lower electronic states and Berry phases (95 atoms): 1,886 s on 8 vCPUs (AMD EPYC).", "PBEsol single points in our DFT code, with a search for lower electronic states and Berry phases (95 atoms): 838 s on 8 vCPUs (Intel Xeon).", "LDA single points in our DFT code, with a search for lower electronic states and Berry phases (95 atoms): 2,895 s on 8 vCPUs (Intel Xeon)."]}